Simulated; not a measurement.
{"formula": "NiTa2O6", "space_group": "P321", "property": "band gap", "method": {"name": "HSE06, without phonons or spin–orbit coupling, but for the values that name the coupling", "program": "dft", "known_error": "In our tests on 44 magnetic insulators of 3d metals, HSE06 missed the measured gap, mostly an edge of absorption, by 0.7 eV on average, and was usually too wide."}, "notes": ["The least direct gap is taken within one spin.", "HSE06's band edges were sought on its k-mesh, at points where the ground state's bands lie at or near their edges, and where its own levels pointed to a narrower gap. So a place that symmetry doesn't fix is usually taken from those bands, and is only rough.", "Excitations within a partly filled d shell can absorb light far below this gap.", "That is with the moments along c, and is only an estimate, since a magnet's band edges may be other states in the two methods.", "Coordinates of k are in the reciprocal axes of the conventional cell.", "The remaining notes are on the crystal's structure and ground state.", "r²SCAN+U can choose the wrong magnetic order, or give one to a crystal that really has none."], "caution": "The crystal's structure or ground state is in some doubt; see the notes after the results.", "values": {"band_gap_eV": 4.37, "gap_type": "indirect", "valence_top_at": "near k = (0, 0, 0.24)", "conduction_bottom_at": "K", "least_direct_gap_eV": 4.52, "least_direct_gap_at": "M", "band_gap_with_spin_orbit_eV": 4.27, "sizes_of_the_largest_moments_within_atomic_spheres_μB": {"Ni": 1.71}}, "measured": ["Measured on NiTa2O6 (P42/mnm): ordered moment 1.6 μB (for Ni, 1.5 K, neutron powder diffraction)."], "structure": {"cell": {"a": 8.646, "c": 4.571}, "sites": [["Ni", "1a", 0, 0, 0], ["Ni", "2d", "1/3", "2/3", 0.4952], ["Ta", "3e", 0.6376, 0, 0], ["Ta", "3f", 0.3034, 0, 0.5], ["O", "6g", 0.1021, 0.5427, 0.7385], ["O", "6g", 0.1103, 0.8796, 0.7643], ["O", "6g", 0.2118, 0.7793, 0.2572]], "relaxed_in": "r²SCAN+U (U = 2.4 eV on Ni)", "starting_structure": "a calculated one from the Alexandria database"}, "ground_state": {"method": "r²SCAN+U", "program": "dft", "energy_above_hull_meV_per_atom": 0, "band_gap_eV": 3.37, "band_gap_with_spin_orbit_eV": 3.26, "magnetic_order": "ferrimagnetic", "kind_of_order_is_decided_in_this_method": false}, "notes_on_the_results": {"notes": ["Both edges belong to the majority spin.", "The gap with spin–orbit coupling is HSE06's, less the 0.10 eV that the coupling takes from the gap in r²SCAN+U on this structure.", "The remaining notes are on the crystal's structure and ground state.", "The magnetic order is undecided, since the lowest states are too close to rank with confidence.", "The gap depends on the order: in r²SCAN+U and on the same k-points, another state, with opposed spins and no net moment, has a gap that is 0.12 eV wider."]}, "run_times": {"this_property": ["HSE06 single point with band energies (27 atoms, 36 k-points, bands at 5 k-points, spin-polarised): 4.1 min on 16 vCPUs (AMD EPYC)."]}}